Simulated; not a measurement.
{"formula": "Zr6VBi2", "space_group": "P-62m", "property": "magnetic moments under pressure", "method": {"name": "r²SCAN, from cells of slightly less and more volume with the shape and atoms relaxed, at 0 K", "program": "dft", "known_error": "In our tests of r²SCAN on three strongly magnetic metals, the net moment's fall with pressure was within 12% of the measured one in two of them, but three times too small in YFe₂, and in 29 crystals whose d ln m/d ln V was 1 or more, another meta-GGA found no magnetic order in half, and typically differed by a factor of two in the rest."}, "notes": ["The values leave out spin–orbit coupling.", "The remaining notes are on the crystal's structure and ground state.", "r²SCAN can give a metal moments that are too large, or that the real one lacks, and can choose the wrong order."], "caution": "The crystal's structure or ground state is in some doubt; see the notes after the results.", "structure": {"cell": {"a": 7.901, "c": 3.803}, "sites": [["Zr", "3f", 0.3918, 0, 0], ["Zr", "3g", 0.7601, 0, 0.5], ["V", "1a", 0, 0, 0], ["Bi", "2d", "1/3", "2/3", 0.5]], "relaxed_in": "r²SCAN", "starting_structure": "a calculated one from the Open Quantum Materials Database"}, "values": {"log_moment_slope_with_log_volume": 4.97, "hydrostatic_bulk_modulus_GPa": 95.8}, "ground_state": {"method": "r²SCAN", "program": "dft", "energy_above_hull_meV_per_atom": 0, "magnetic_order": "antiferromagnetic"}, "notes_on_the_results": {"notes": ["With 2% less and more volume (steps of 0.02 in ln V), and the shape and atoms relaxed, in the same magnetic order, the pressure changes by +1.99 and −1.84 GPa, which is a bulk modulus of 95.8 GPa. Each 1% of volume changes a by 0.27% and c by 0.46%.", "The integral of the spin density's size, which is 0.33 μB per atom, changes by −10.72% when squeezed and by +9.16% when stretched, so d ln m/d ln V is 4.97.", "The remaining notes are on the crystal's structure and ground state.", "In its magnetic order, a distortion strains the crystal by up to 0.8% and shifts atoms by up to 0.08 Å, which is averaged out in the structure that is given."]}, "run_times": {"this_property": ["r²SCAN relaxation in a fixed cell, 8 runs (18 atoms, 240 k-points, spin-polarised): from 1.9 min (3 steps) to 3.8 min (4 steps) on 16 vCPUs (AMD EPYC), summing to 22 min."]}}